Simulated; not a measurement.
{"step": "Hf(CH3O)(MeCp)2(NH)* → Hf(MeCp)2(NH)* + CH3O*", "abbreviations": {"MeCp": "methylcyclopentadienyl, C6H7"}, "face": "HfN(100)", "about": "Part of a network of reactions for the thermal atomic layer deposition of HfN on itself. The slab was cut from the crystal at rev-vdW-DF2's lattice (a = 4.529 Å), and is 6.9 Å thick, with its lowest 50% of atoms held and Hf and N outermost. In rev-vdW-DF2 it had the lowest surface energy of 6 endings with the film's own formula, of 6 low-index faces that aren't polar, each in its smallest cell. In rev-vdW-DF2's tests of this slab with Cl, CO and an adatom, a finer k-mesh than the energies' moved an energy of adsorption by up to 0.02 eV (1.1%), a wider cell (where the site was the same) by 0.01 eV (0.6%), and more held layers by 0.07 eV (3.0%), where the percentages are of those energies' mean size. Its low work function can bring the program's warning of density in the vacuum, but 7.5 Å more vacuum moved the energies of NH₃, NH₂ and Br by at most 0.001 eV (0.1% of their binding). Vibrations are taken on a rigid slab, so by the reduced mass the stretch of a bond to one of its N, other than H's, can be a quarter or more too low.", "method": "Plane-wave PAW DFT in our DFT code. rev-vdW-DF2 made the structures and vibrations, from starts that learned potentials proposed, and r²SCAN+rVV10, optB88-vdW and RPBE are single points on those structures. optB88-vdW is close kin to rev-vdW-DF2, so their agreement shows little, and RPBE has no dispersion, so it binds large fragments too weakly. A star marks what is adsorbed. Each fragment is alone in its cell on a clean face, where a film that grows is crowded and rough. Energies are electronic, with no zero-point energy unless they say so. The slab is Hf60N60, with its lowest 60 atoms held, in a cell of 1.54 nm² by 27.5 Å, with a dipole correction. Its k-mesh is 2×2 shifted for structures and 3×3 shifted for energies, which are extrapolated from a Gaussian smearing of 0.2 eV. Each energy had a search for lower electronic states. rev-vdW-DF2's also tested for a magnet, and the other methods have spin only where it found one. Wavenumbers are with the slab held still, so by the reduced mass the stretch of a bond to one of its atoms is too low, by up to about half where that atom is much the lighter. Reactants and products are each at their lowest found, and apart, from runs that aren't among those timed here. Atoms count as bonded within 1.22 times the sum of their covalent radii plus 0.1 Å, and hollows of different stacking aren't told apart.", "search": "The learned potential PET-MAD began 18 scans and 40 guesses with the bonds half made, and refined the lowest, which it also tried at 24 other places. Another learned potential climbed from 32 copies of the lowest tops. DFT tried 2 of the lowest paths, and a lower one may exist. Moves between sites and conformers are taken to be faster than the step. One calculator jumped between all these structures, which is the likely cause of any warning on its trajectory's energy.", "known_errors": ["Against 15 barriers of small molecules on Ru, Rh, Ir and NiAl, derived from measurements (three are those of functionals that match molecular beams, one of them RPBE), the mean absolute error was 0.41 eV (46% of the mean size) in rev-vdW-DF2, 0.50 (55%) in r²SCAN+rVV10, 0.35 (39%) in optB88-vdW and 0.16 (18%) in RPBE. On average rev-vdW-DF2 put the 7 from the gas 0.56 eV (77%) too low, the 5 splittings on the surface 0.29 eV (31%) too low and the 3 recombinations 0.28 eV (22%) too high. In rev-vdW-DF2, 29 differences between them of over 0.2 eV (0.87 on average) were 58% off, and 86% had the right sign. So rev-vdW-DF2 missed our pass mark (0.2 eV and 25%, with differences under 50% off and 85% right in sign). RPBE met it. Trends between faces are barely tested. No measured case had a halogen, a precursor or a large ligand, or was on Mo or a silicide.", "In all 26 whole reactions that were checked against tabulated enthalpies (of metal halides, carbonyls and RuO₄), all four methods put the way from the gaseous precursor to the film too far uphill, by a mean 1.6 to 1.9 eV a molecule (47% to 57% of the mean size). Their spread doesn't show this error, and how it's shared among the steps is unknown.", "A random 162 steps were searched again on PET-MAD alone, about three times as hard and from another seed. In rev-vdW-DF2 its top was over 0.1 eV lower (about 14% of a typical barrier) in 24, and that much higher in 11. Only 10 of the lower ones were converged saddles that lead to the products, and those were at most 0.5 eV lower.", "As a test of the program alone, VASP made r²SCAN+rVV10 single points on the same structures for 1099 steps of smaller fragments without spin. Its barriers differed from our DFT code's by a mean 0.004 eV (0.6% of their mean size), and by at most 0.03."], "outcome": "The top is a saddle that was converged on DFT's forces, with a negative curvature along its mode. DFT relaxations from its two sides gave the structures before and after it. Those could stop at 0.05 eV/Å, so either may be a shelf and no true minimum.", "top_above_the_reactants_eV": {"rev-vdW-DF2": 1.3, "r²SCAN+rVV10": 1.31, "optB88-vdW": 1.3, "RPBE": 0.38, "range": "0.93 eV, 87% of their mean size (0.01 eV without RPBE)"}, "reaction_energy_eV": {"r²SCAN+rVV10": -0.34, "optB88-vdW": -0.26, "RPBE": -0.43, "signs": "agree"}, "rates": {"about": "By transition-state theory, at kT/h over the highest in free energy of the top and the two sides, with no tunnelling, diffusion or count of equivalent paths. Where two fragments meet, a constant is per site, and is to be multiplied by both coverages. The adsorbate's atoms vibrate harmonically on a rigid slab, with imaginary modes and those under 50 cm⁻¹ raised to that, which understates the entropy of what is loosely bound.", "°C": [200, 300, 400], "forward": {"rev-vdW-DF2_zero_point_change_to_the_top_eV": 0.01, "rev-vdW-DF2_prefactor_over_the_top_at_300_°C_per_s": "6.7e+12", "log10_rate_constant_per_s": {"rev-vdW-DF2": [-1.0, 1.4, 3.1], "r²SCAN+rVV10": [-1.2, 1.2, 3.0], "optB88-vdW": [-1.1, 1.3, 3.0], "RPBE": [8.7, 9.4, 9.9], "range": [9.9, 8.2, 6.9], "range_without_RPBE": [0.2, 0.2, 0.1]}}, "backward": {"rev-vdW-DF2_zero_point_change_to_the_top_eV": 0.11, "rev-vdW-DF2_prefactor_over_the_top_at_300_°C_per_s": "7.8e+11", "log10_rate_constant_per_s": {"rev-vdW-DF2": [-6.0, -2.9, -0.7], "r²SCAN+rVV10": [-6.9, -3.6, -1.3], "optB88-vdW": [-5.8, -2.8, -0.6], "RPBE": [2.2, 3.8, 5.0], "range": [9.1, 7.4, 6.3], "range_without_RPBE": [1.1, 0.8, 0.7]}}}, "in_rev-vdW-DF2": {"apart": {"Hf(CH3O)(MeCp)2(NH)*": "Hf to 4 Hf and 1 N; C to 1 Hf (×2); O to 1 Hf; N to 1 Hf", "Hf(MeCp)2(NH)*": "Hf to 4 Hf and 1 N; C to 1 Hf (×3); N to 1 Hf", "CH3O*": "O to 1 Hf"}, "along_the_path": {"before": {"eV_against_the_top_on_the_structures_mesh": -1.03, "parting_Hf1–O32_Å": 2.13, "bonded": "Hf to 1 Hf; O to 1 Hf; N to 1 Hf"}, "top": {"eV_against_the_top_on_the_structures_mesh": 0.0, "parting_Hf1–O32_Å": 3.19, "bonded": "H to 1 Hf; O to 1 Hf; N to 1 Hf"}, "after": {"eV_against_the_top_on_the_structures_mesh": -0.09, "parting_Hf1–O32_Å": 4.04, "bonded": "C to 1 Hf; H to 1 Hf; O to 1 Hf; N to 1 Hf"}}, "at_the_top": {"bonds_to_the_slab_Å": {"H8–Hf(s)": [2.18], "O32–Hf(s)": [2.04], "N33–Hf(s)": [2.1]}, "own_bonds_Å": {"Hf1–C6": 2.5, "C2–C6": 1.5, "Hf1–C7": 2.42, "C6–C7": 1.44, "Hf1–C9": 2.44, "C7–C9": 1.43, "Hf1–C11": 2.56, "C9–C11": 1.42, "Hf1–C13": 2.59, "C6–C13": 1.42, "C11–C13": 1.42, "Hf1–C19": 2.55, "C15–C19": 1.5, "Hf1–C20": 2.52, "C19–C20": 1.42, "Hf1–C22": 2.48, "C20–C22": 1.42, "Hf1–C24": 2.45, "C22–C24": 1.43, "Hf1–C26": 2.5, "C19–C26": 1.42, "C24–C26": 1.43, "C28–O32": 1.4, "Hf1–N33": 2.04}, "bader_charge_e": -1.28, "bader_charges_e": {"Hf1": 1.91, "C2": -0.02, "C6": -0.15, "C7": -0.25, "C9": -0.17, "C11": -0.13, "C13": -0.14, "C15": 0.04, "C19": -0.12, "C20": -0.16, "C22": -0.15, "C24": -0.19, "C26": -0.17, "C28": 0.55, "O32": -1.19, "N33": -1.42}, "work_function_eV": {"clean": 2.87, "with_it": 2.61}, "d_band_centre_of_the_bonded_atoms_when_clean_eV": 1.44, "moment_of_the_cell_μB": 0.81, "largest_move_of_a_slab_atom_Å": 0.29, "wavenumbers_cm-1": "44i 38 46 51 59 75 82 92 101 109 119 136 144 160 178 194 200 226 230 274 284 296 298 318 323 334 347 360 382 408 584 592 598 603 616 626 638 742 749 763 790 797 823 827 839 854 863 864 925 927 934 961 1009 1014 1021 1027 1033 1039 1051 1058 1068 1122 1131 1187 1221 1225 1230 1320 1329 1351 1362 1368 1377 1388 1391 1400 1415 1417 1430 1438 1448 1451 1478 1482 2738 2812 2861 2864 2900 2935 2985 2989 2992 3014 3118 3121 3129 3131 3135 3144 3147 3331", "structure_Å": "Hf1 0.00 0.00 3.94; C2 1.91 2.79 2.84; H3 1.02 2.89 2.18; H4 2.85 3.05 2.31; H5 1.77 3.55 3.63; C6 1.99 1.41 3.42; C7 2.06 0.18 2.69; H8 1.54 0.07 1.73; C9 2.25 -0.90 3.61; H10 2.31 -1.96 3.35; C11 2.36 -0.33 4.90; H12 2.52 -0.88 5.82; C13 2.20 1.08 4.79; H14 2.22 1.79 5.61; C15 -0.64 2.15 6.78; H16 0.37 2.08 7.20; H17 -1.32 2.37 7.62; H18 -0.67 3.02 6.10; C19 -1.04 0.88 6.09; C20 -2.09 0.73 5.14; H21 -2.69 1.54 4.73; C22 -2.23 -0.65 4.83; H23 -2.95 -1.07 4.14; C24 -1.23 -1.36 5.56; H25 -1.09 -2.44 5.56; C26 -0.52 -0.41 6.35; H27 0.29 -0.63 7.04; C28 -1.59 3.45 2.91; H29 -2.69 3.50 3.05; H30 -1.11 3.43 3.91; H31 -1.27 4.42 2.43; O32 -1.21 2.34 2.15; N33 -0.64 -0.95 2.25; H34 -1.50 -1.48 2.43; Hf(s) 2.67 -0.12 -0.12; Hf(s) -1.26 2.20 0.11; Hf(s) -0.48 -0.92 0.15"}}, "notes": ["Whatever has over nine atoms other than H is in a wider cell than the rest. Each energy is taken against its own cell's clean slab."], "doubts": ["Some of these results are doubtful; see the notes after them."], "notes_on_the_results": {"doubts": ["Hf(MeCp)2(NH)* has a ring that lies on the slab, and holds its Hf by only one carbon, so it's well on the way to splitting."]}, "run_times": ["a search for a fragment's poses with the learned potential PET-MAD (154 atoms): 2,157 s on 16 vCPUs (Intel Xeon).", "a search for a step's saddles with the learned potential PET-MAD (154 atoms): 6,634 s on 16 vCPUs (Intel Xeon).", "rev-vdW-DF2 search for a saddle and its ends in our DFT code, with the learned potential PET-MAD choosing the steps, 2 runs (154 atoms): 3,293 to 6,721 s each on 16 vCPUs (AMD EPYC, Intel Xeon).", "rev-vdW-DF2 relaxation of a slab in our DFT code (120 atoms): 125 s on 16 vCPUs (AMD EPYC).", "a run of our DFT code that needed more memory (120 atoms): 345 s on 16 vCPUs (AMD EPYC).", "rev-vdW-DF2 single point on a slab in our DFT code, with a search for lower electronic states, 2 runs (120 to 154 atoms): 849 to 1,102 s each on 32 vCPUs (AMD EPYC, Intel Xeon).", "r²SCAN+rVV10 single point on a slab in our DFT code, with a search for lower electronic states (120 atoms): 994 s on 16 vCPUs (Intel Xeon).", "optB88-vdW single point on a slab in our DFT code, with a search for lower electronic states (120 atoms): 323 s on 16 vCPUs (Intel Xeon).", "RPBE single point on a slab in our DFT code, with a search for lower electronic states (120 atoms): 226 s on 16 vCPUs (Intel Xeon).", "rev-vdW-DF2 single point on a slab in our DFT code, with a search for lower electronic states (120 atoms): 122 s on 16 vCPUs (AMD EPYC).", "searches for saddles and their ends with a learned potential, and not DFT (154 atoms): 53 s on one shared H100.", "r²SCAN+rVV10 single point on a slab in our DFT code, with a search for lower electronic states (154 atoms): 1,386 s on 32 vCPUs (AMD EPYC).", "optB88-vdW single point on a slab in our DFT code, with a search for lower electronic states (154 atoms): 1,435 s on 32 vCPUs (AMD EPYC).", "RPBE single point on a slab in our DFT code, with a search for lower electronic states (154 atoms): 557 s on 32 vCPUs (AMD EPYC).", "rev-vdW-DF2 force constants of an adsorbate by finite differences in our DFT code, 6 runs (154 atoms): 2,342 to 4,385 s each on 16 vCPUs (AMD EPYC, Intel Xeon)."]}